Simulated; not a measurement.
{"formula": "ScRh", "space_group": "Pm-3m", "property": "surface energy and work function", "of": {"face": "(1 0 0)", "termination": "half a plane of Sc, with Rh at 1.61 Å beneath it as cut"}, "method": {"name": "r²SCAN on a slab", "program": "dft", "known_error": "In our r²SCAN tests, work functions were 0.2 eV too low on average and up to 0.7 (37 faces of 16 crystals), and five elements' mean surface energies within 21% of measurement; compounds' are untested."}, "notes": ["The surface stress is rough: in our test on one face of a metal, it went from 0.8 to 1.9 N/m with the mesh and the thickness.", "The cut leaves half of one plane on each side, and a face that ends in a whole plane can have very different values.", "The cut breaks 38.8 Sc–Rh (2.78 Å), 29.1 Sc–Sc (3.21 Å) and 9.7 Rh–Rh (3.21 Å) bonds per nm², for the two new faces together.", "The slab is bare and stoichiometric. A learned potential (PET-OMat) chose its cut and starting positions, from which r²SCAN relaxed it. A reconstruction may have been missed, and no other thickness was tried."], "structure": {"cell": {"a": 3.21}, "sites": [["Sc", "1a", 0, 0, 0], ["Rh", "1b", 0.5, 0.5, 0.5]], "relaxed_in": "r²SCAN", "starting_structure": "a measured one from the Crystallography Open Database", "slab": {"atoms": 20, "thickness_A": 16.1, "surface_cell": {"a": 4.54, "b": 4.54, "gamma": 90.0}}}, "values": {"surface_energy_J_per_m2": 2.25, "work_function_eV": 2.62, "tensile_surface_stress_averaged_over_directions_N_per_m": 4.2, "outer_atoms_move_out_from_slab_middle_A": {"Sc": -0.21}}, "ground_state": {"method": "r²SCAN", "program": "dft", "energy_above_hull_meV_per_atom": 0, "magnetic_order": "none"}, "notes_on_the_results": {"notes": ["Another cut of this face gives 2.36 J/m², as the mean of its two sides.", "Another cut of this face gives 2.11 J/m²."]}, "run_times": {"this_property": ["The learned potential PET-OMat, first guess at the structure, which DFT may not use (2 atoms): 9 s on 4 vCPUs (AMD EPYC).", "The learned potential PET-OMat, screening and relaxations of candidate slabs, 3 runs (at most 112 atoms): from 17 s (1 face) to 34 s (7 faces) on 16 vCPUs, summing to 70 s.", "r²SCAN relaxation in a fixed cell, 6 runs (cell with vacuum): from 14 s (10 atoms, 144 k-points, 4 steps) to 36 s (32 atoms, 40 k-points, 5 steps) on 16 vCPUs (AMD EPYC), summing to 2.0 min.", "r²SCAN single point, 4 runs (cell with vacuum): from 17 s (20 atoms, 144 k-points) to 38 s (32 atoms, 84 k-points) on 16 vCPUs (AMD EPYC), summing to 92 s.", "r²SCAN single point, 7 runs: from 10 s (2 atoms, 6,069 k-points) to 46 s (16 atoms, 144 k-points, cell with vacuum) on 4 vCPUs (AMD EPYC), summing to 3.0 min.", "Together these used 88 vCPU-minutes.", "These runs were for 6 cuts of its faces together."]}}